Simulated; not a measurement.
{"formula": "Sc2Ni9Sn", "space_group": "P4/mmm", "property": "electric field gradients and quadrupole couplings", "method": {"name": "r²SCAN", "program": "our DFT code", "known_error": "In our tests on 74 crystals, none a known magnet or with a U, 83 quadrupole couplings lay typically 10% from the measured ones, but small ones can be far off, and in four salts with nearly degenerate d orbitals Fe's Mössbauer splittings were mostly 1.6 to 3 times too large."}, "notes": ["The gradients are for atoms at rest. Vzz is the tensor's principal value of largest size. A coupling is the size of eQVzz/h, for the isotope's tabulated quadrupole moment Q (Stone, IAEA, INDC(NDS)-0833, 2021). A site's number counts its element's sites in the structure's order.", "Spin–orbit coupling is left out, which can move the gradients at and beside Sn. In our tests it moved some heavy elements' by next to nothing, and Bi's in Bi₂Se₃ by over half.", "The gradient at Ni1, Ni2, Ni3 and Ni4 is less sure than the known error says. In our repeats of gradients over 0.3 × 10²¹ V/m² that passed our other checks, our DFT code's and VASP's sizes differed by over a quarter at 17 of 48 sites of Ni and 12 of 44 of Ir, against 4% of all others.", "The gradients are those of the magnetic state, whose order, uneven filling of the orbitals or slight distortion can give a site a gradient or an asymmetry that the structure's symmetry forbids. Where it makes a site's atoms differ, the largest is given. An NQR line leaves out the hyperfine field of that order, which would split it."], "caution": "Some of these results are doubtful; see the notes after them.", "structure": {"cell": {"a": 3.688, "c": 10.982}, "sites": [["Sc", "2g", 0, 0, 0.3341], ["Ni", "1c", 0.5, 0.5, 0], ["Ni", "2e", 0, 0.5, 0.5], ["Ni", "2h", 0.5, 0.5, 0.3314], ["Ni", "4i", 0, 0.5, 0.1667], ["Sn", "1a", 0, 0, 0]], "relaxed_in": "r²SCAN", "starting_structure": "a calculated one from the Alexandria database"}, "values": {"sites": {"Sc": {"Vzz_1e21_V_per_m2": 0.38, "asymmetry": 0.0, "Vzz_axis": "along c", "isotope": "45Sc", "quadrupole_coupling_size_MHz": 2.0, "highest_NQR_line_MHz": 0.43}, "Ni1": {"Vzz_1e21_V_per_m2": -2.69, "asymmetry": 0.0, "isotope": "61Ni", "quadrupole_coupling_size_MHz": 10.5, "highest_NQR_line_MHz": 5.27}, "Ni2": {"Vzz_1e21_V_per_m2": -1.66, "asymmetry": 0.09, "isotope": "61Ni", "quadrupole_coupling_size_MHz": 6.5, "highest_NQR_line_MHz": 3.25}, "Ni3": {"Vzz_1e21_V_per_m2": -1.93, "asymmetry": 0.0, "isotope": "61Ni", "quadrupole_coupling_size_MHz": 7.56, "highest_NQR_line_MHz": 3.78}, "Ni4": {"Vzz_1e21_V_per_m2": -2.47, "asymmetry": 0.04, "isotope": "61Ni", "quadrupole_coupling_size_MHz": 9.68, "highest_NQR_line_MHz": 4.84}, "Sn": {"Vzz_1e21_V_per_m2": 0.45, "asymmetry": 0.0}}}, "ground_state": {"method": "r²SCAN", "program": "our DFT code", "energy_above_hull_meV_per_atom": 41, "magnetic_order": "ferromagnetic", "kind_of_order_is_decided_in_this_method": false}, "notes_on_the_results": {"notes": ["At Ni1, Ni2, Ni3, Ni4 and Sn, a coarser mesh of k-points may change the gradient by up to a quarter, or by 0.04 × 10²¹ V/m² where it is small.", "The remaining notes are on the crystal's structure and ground state.", "The magnetic order is undecided, since the lowest states are too close to rank with confidence. DFT often gives a metal weak moments that the real one lacks, so this one's may not be real."]}, "run_times": {"this_property": ["Our DFT code, r²SCAN single point with electric field gradients, 2 runs (12 atoms, spin-polarised): 60 s (588 k-points) and 2.1 min (1,152 k-points) on 16 vCPUs (Intel Xeon)."]}}